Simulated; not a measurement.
{"formula": "AgInSe2", "space_group": "I-42d", "property": "formation and cohesive energy", "units": {"formation energy": "eV per atom", "cohesive energy": "eV per atom"}, "notes": ["The measured volume is a single paper's, mostly at room temperature, and other papers' can differ from it by 1 or 2%.", "These energies are for 0 K, without zero-point motion, and without spin–orbit coupling unless their method names it.", "The starting structure is a measured one from the Crystallography Open Database, with 8 atoms in the primitive cell.", "A method without structure_from relaxed the crystal itself. Its time sums all of its runs on this crystal, with any search of magnetic orders. A method with structure_from starts from that ground state, whose runs its time leaves out, and so does one with relaxed_again_from, which then relaxes the crystal by its own method. Runs on elements and free atoms, which many crystals share, are mostly left out too. Machines differ, so like runs' times can differ severalfold. K-points are counted before symmetry."], "calculated": {"the local density approximation": [{"method": "LDA", "program": "our DFT code", "notes": ["Its PAW files were made for PBE, and in tests two programs' LDA formation energies typically differed by 0.01 eV per atom, and by 0.02 in oxides."], "values": {"formation energy": -0.351}, "volume_above_measured_percent": -3.4, "vCPU_hours": 0.27, "longest_run": "Our DFT code, LDA relaxation (8 atoms, 5×5×5 k-mesh, 6 steps): 54 s on 4 vCPUs (Intel Xeon)"}], "GGAs": [{"method": "AM05", "program": "VASP 6.6.1", "values": {"formation energy": -0.392}, "volume_above_measured_percent": 1.1}, {"method": "BLYP", "program": "our DFT code", "values": {"formation energy": -0.48}, "volume_above_measured_percent": 13.4, "vCPU_hours": 0.43, "longest_run": "Our DFT code, BLYP relaxation (8 atoms, 200 k-points, 5 steps): 79 s on 4 vCPUs (Intel Xeon)"}, {"method": "PBE", "program": "VASP 6.6.1", "values": {"formation energy": -0.423}, "volume_above_measured_percent": 6.2}, {"method": "PBE", "program": "our DFT code", "values": {"formation energy": -0.425}, "volume_above_measured_percent": 6.1, "vCPU_hours": 0.22, "longest_run": "Our DFT code, PBE relaxation (8 atoms, 200 k-points, 6 steps): 35 s on 4 vCPUs (AMD EPYC)"}, {"method": "PBEsol", "program": "our DFT code", "values": {"formation energy": -0.372}, "volume_above_measured_percent": 0.1, "vCPU_hours": 0.26, "longest_run": "Our DFT code, PBEsol relaxation (8 atoms, 75 k-points, 6 steps): 39 s on 4 vCPUs (Intel Xeon)"}, {"method": "PBEsol", "program": "VASP 6.6.1", "values": {"formation energy": -0.371}, "volume_above_measured_percent": 0.0}, {"method": "revPBE", "program": "our DFT code", "values": {"formation energy": -0.415}, "volume_above_measured_percent": 9.6, "vCPU_hours": 0.36, "longest_run": "Our DFT code, revPBE relaxation (8 atoms, 200 k-points, 5 steps): 77 s on 4 vCPUs (Intel Xeon)"}, {"method": "RPBE", "program": "our DFT code", "values": {"formation energy": -0.416}, "volume_above_measured_percent": 11.0, "vCPU_hours": 0.32, "longest_run": "Our DFT code, RPBE single point with band energies (8 atoms, 200 k-points, bands at 100 k-points): 47 s on 4 vCPUs (Intel Xeon)"}], "GGAs with dispersion forces": [{"method": "BEEF-vdW", "program": "VASP 6.6.1", "values": {"formation energy": -0.417}, "volume_above_measured_percent": 9.5}, {"method": "optB86b-vdW", "program": "VASP 6.6.1", "values": {"formation energy": -0.352}, "volume_above_measured_percent": 3.2}, {"method": "optB88-vdW", "program": "VASP 6.6.1", "values": {"formation energy": -0.382}, "volume_above_measured_percent": 5.3}, {"method": "PBE+D3", "program": "our DFT code", "values": {"formation energy": -0.35}, "volume_above_measured_percent": 1.7, "vCPU_hours": 0.21, "longest_run": "Our DFT code, PBE+D3 relaxation (8 atoms, 200 k-points, 6 steps): 33 s on 4 vCPUs (AMD EPYC)"}, {"method": "rev-vdW-DF2", "program": "VASP 6.6.1", "values": {"formation energy": -0.362}, "volume_above_measured_percent": 3.7}, {"method": "revPBE+D3", "program": "our DFT code", "values": {"formation energy": -0.302}, "volume_above_measured_percent": 0.6, "vCPU_hours": 0.29, "longest_run": "Our DFT code, revPBE+D3 relaxation (8 atoms, 200 k-points, 6 steps): 85 s on 4 vCPUs (Intel Xeon)"}, {"method": "rVV10", "program": "VASP 6.6.1", "values": {"formation energy": -0.36}, "volume_above_measured_percent": 7.4}, {"method": "vdW-DF-cx", "program": "VASP 6.6.1", "values": {"formation energy": -0.33}, "volume_above_measured_percent": 1.4}, {"method": "vdW-DF2", "program": "VASP 6.6.1", "values": {"formation energy": -0.431}, "volume_above_measured_percent": 16.5}, {"method": "vdW-DF3-opt2", "program": "VASP 6.6.1", "values": {"formation energy": -0.355}, "volume_above_measured_percent": 3.0}], "meta-GGAs": [{"method": "LAK", "program": "VASP 6.6.1", "values": {"formation energy": -0.624}, "volume_above_measured_percent": 9.3}, {"method": "MS2", "program": "VASP 6.6.1", "values": {"formation energy": -0.373}, "volume_above_measured_percent": 1.8}, {"method": "revTPSS", "program": "VASP 6.6.1", "notes": ["In our tests this functional took one or more elements, which it isn't run on, to energies that seem too low by over 0.1 eV per atom. A compound could do the same."], "values": {"formation energy": -0.333}, "volume_above_measured_percent": 2.8}, {"method": "r²SCAN", "program": "our DFT code", "values": {"formation energy": -0.536, "cohesive energy": 3.12}, "volume_above_measured_percent": 3.0, "vCPU_hours": 0.23, "longest_run": "Our DFT code, r²SCAN relaxation (8 atoms, 75 k-points, 4 steps): 41 s on 4 vCPUs (Intel Xeon)"}, {"method": "r²SCAN", "program": "VASP 6.6.1", "values": {"formation energy": -0.536, "cohesive energy": 3.12}, "volume_above_measured_percent": 2.9}, {"method": "r²SCAN", "program": "ABINIT 10.8.3", "values": {"formation energy": -0.532}, "volume_above_measured_percent": 2.9}, {"method": "r²SCAN+D3", "program": "our DFT code", "values": {"formation energy": -0.508}, "volume_above_measured_percent": 1.2, "vCPU_hours": 0.19, "longest_run": "Our DFT code, r²SCAN+D3 relaxation (8 atoms, 75 k-points, 4 steps): 41 s on 4 vCPUs (Intel Xeon)"}, {"method": "r²SCAN+D4", "program": "our DFT code", "values": {"formation energy": -0.519}, "volume_above_measured_percent": 1.7, "vCPU_hours": 0.2, "longest_run": "Our DFT code, r²SCAN+D4 relaxation (8 atoms, 75 k-points, 5 steps): 50 s on 4 vCPUs (Intel Xeon)"}, {"method": "r²SCAN+rVV10", "program": "our DFT code", "values": {"formation energy": -0.499, "cohesive energy": 3.3}, "volume_above_measured_percent": 1.2, "vCPU_hours": 0.35, "longest_run": "Our DFT code, r²SCAN+rVV10 relaxation (8 atoms, 75 k-points, 4 steps): 69 s on 4 vCPUs (Intel Xeon)"}, {"method": "SCAN", "program": "VASP 6.6.1", "values": {"formation energy": -0.477}, "volume_above_measured_percent": 1.9}], "hybrid functionals": [{"method": "B3LYP", "program": "our DFT code", "values": {"formation energy": -0.594}, "volume_above_measured_percent": 9.4, "vCPU_hours": 1.6, "longest_run": "Our DFT code, B3LYP relaxation (8 atoms, 32 k-points, 5 steps): 1.8 min on 16 vCPUs (AMD EPYC)"}, {"method": "HSE06", "program": "our DFT code", "values": {"formation energy": -0.553}, "volume_above_measured_percent": 3.7, "vCPU_hours": 2.6, "longest_run": "Our DFT code, HSE06 relaxation (8 atoms, 32 k-points, 4 steps): 3.8 min on 16 vCPUs (AMD EPYC)"}, {"method": "HSE06", "program": "VASP 6.6.1", "values": {"formation energy": -0.559}, "volume_above_measured_percent": 3.6}, {"method": "HSE06+D3", "program": "our DFT code", "values": {"formation energy": -0.481}, "volume_above_measured_percent": -1.2, "vCPU_hours": 2.4, "longest_run": "Our DFT code, HSE06+D3 relaxation (8 atoms, 75 k-points, 4 steps): 2.2 min on 16 vCPUs (AMD EPYC)"}, {"method": "HSEsol", "program": "our DFT code", "values": {"formation energy": -0.529}, "volume_above_measured_percent": -0.4, "vCPU_hours": 2.1, "longest_run": "Our DFT code, HSEsol single point (8 atoms, 32 k-points, spin-polarised): 3.0 min on 16 vCPUs (Intel Xeon)"}, {"method": "PBE0", "program": "our DFT code", "values": {"formation energy": -0.567}, "volume_above_measured_percent": 3.5, "vCPU_hours": 1.6, "longest_run": "Our DFT code, PBE0 relaxation (8 atoms, 32 k-points, 4 steps): 86 s on 16 vCPUs (AMD EPYC)"}, {"method": "r²SCAN0", "program": "our DFT code", "values": {"formation energy": -0.648}, "volume_above_measured_percent": 2.0, "vCPU_hours": 2.7, "longest_run": "Our DFT code, r²SCAN0 single point (8 atoms, 32 k-points, spin-polarised): 5.0 min on 16 vCPUs (AMD EPYC)"}, {"method": "r²SCANh", "program": "our DFT code", "values": {"formation energy": -0.582}, "volume_above_measured_percent": 2.6, "vCPU_hours": 2.5, "longest_run": "Our DFT code, r²SCANh relaxation (8 atoms, 32 k-points, 4 steps): 3.6 min on 16 vCPUs (AMD EPYC)"}]}, "without_a_value": [{"methods": ["r²SCAN-L in VASP"], "why": "Our set-up doesn't run it."}, {"methods": ["OFR2 in VASP"], "why": "Our set-up doesn't run it."}], "notes_on_the_results": {"notes_on_several_methods": [{"methods": ["PBE+D3", "revPBE+D3", "rVV10", "r²SCAN+D3", "r²SCAN+D4", "HSE06+D3"], "note": "Its formation energy is from fcc Ag (space group Fm-3m), fcc In (space group Fm-3m, not its usual form) and trigonal Se (space group P3_121)."}]}}